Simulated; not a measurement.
{"formula": "PbTiO3", "space_group": "P2_1/m", "property": "lattice thermal conductivity", "of": {"temperature_K": 600}, "method": {"name": "the phonons' Boltzmann equation with three-phonon, four-phonon and isotope scattering, and wave-like tunnelling between branches, on forces from r²SCAN", "program": "The DFT code, phono3py 4.13 and FourPhonon 1.3, with our own scripts for the force constants", "known_error": "In our tests near 300 K, some in PBEsol, crystals that were too anharmonic for this method or had imaginary modes came out at 0.3 to 4 times the measured value."}, "notes": ["The crystal is taken as perfectly ordered, and any mixing of its elements on one kind of site, as in a solid solution, would usually lower the conductivity, and greatly if their masses differ widely.", "Wavevectors q are in the reciprocal axes of the conventional cell.", "The vibrations are calculated without spin–orbit coupling, which can shift them with such heavy atoms.", "The remaining notes are on the crystal's structure and ground state.", "In a wide-gap oxide of Ti, V, Nb, Ta, Mo or W, the gap in r²SCAN is typically 0 to 15% below the measured edge of absorption, by our tests.", "With spin–orbit coupling a gap in r²SCAN is usually too narrow, so it needn't be nearer the real one than the gap without."], "caution": "Some of these results are doubtful; see the notes after them.", "values": {"conductivity_W_per_m_K": null}, "structure": {"cell": {"a": 6.2, "b": 3.839, "c": 6.677, "beta": 106.03}, "sites": [["Pb", "2e", 0.0757, 0.25, 0.2832], ["Ti", "2e", 0.4552, 0.25, 0.8094], ["O", "2e", 0.1678, 0.25, 0.6315], ["O", "2e", 0.5461, 0.25, 0.1196], ["O", "2e", 0.6721, 0.25, 0.687]], "relaxed_in": "r²SCAN", "starting_structure": "a calculated one from the Alexandria database"}, "ground_state": {"method": "r²SCAN", "program": "dft", "energy_above_hull_meV_per_atom": 19, "magnetic_order": "none"}, "notes_on_the_results": {"notes": ["The conductivity isn't settled, since at 600 K the calculated widths of its phonons are on average 11.0% of their frequencies, and we trust this perturbation theory only up to 8%. The fitted force constants give no imaginary phonon.", "The solution itself came to 1.55 W/(m K), as a mean over directions. That and the figures below may be far off, and count as no values. In our tests, crystals that were too anharmonic mostly came out at 0.4 to 0.9 times their measured conductivities, but CuI at 4 times. The force constants were fitted to the forces in 142 randomly displaced supercells, with Born charges found by perturbation theory with r²SCAN.", "By direction, the solution came to 1.36 W/(m K) along a, 2.25 along b and 1.06 along c.", "The heat capacity is 2.53 MJ/(m³ K). In displacements as large as classical thermal motion's, the cubic forces are 22% of the harmonic ones. The strongest bonds set that figure, which says little of a loosely held atom. Over all the modes, most of which carry little heat, the phonons' widths are on average 11.0% of their frequencies. Four-phonon collisions make 27% of the scattering of those that carry the heat.", "Half of the heat is carried by phonons below 65 cm⁻¹, and nine tenths below 581, in a spectrum that reaches 858. Half is carried by free paths of over 1.5 nm, in modes that hold 4.5% of the heat capacity. Half is carried by phonons that are faster than 2.3 km/s, and half by those that live longer than 1.1 ps. These medians follow whichever modes still carry the heat, so more scattering can raise them. Those figures are of the mean over directions. In the worst one, half of the heat is carried by modes that hold 0.48% of the heat capacity, and the carriers' velocities have a median component that way of 1.5 km/s, and their lifetimes a median of 2.8 ps. In the best, those are 3.8%, 1.9 km/s and 0.60 ps.", "By frequency, in steps of 100 cm⁻¹ from zero, the shares of the heat are 57, 10, 9, 7, 3, 4 and 5%, with 4% above 700. By branch, counted from the lowest at each wavevector, the first 6 carry 20, 14, 13, 4, 4 and 1%, and the other 24 together 44%.", "These are the 8 modes with the largest shares of the heat on this mesh of 819 wavevectors, each with its number of equivalent wavevectors, its frequency, speed and lifetime, and their joint share: branch 1 at q = (0, 1/13, 0), ×2, 18 cm⁻¹, 2.6 km/s, 42 ps, 3.7%; branch 3 at q = (1/9, 0, 0), ×2, 25 cm⁻¹, 4.0 km/s, 12 ps, 2.1%; branch 1 at q = (1/9, 0, −1/7), ×2, 14 cm⁻¹, 2.4 km/s, 27 ps, 1.9%; branch 3 at q = (0, 0, 1/7), ×2, 23 cm⁻¹, 3.2 km/s, 13 ps, 1.8%; branch 2 at q = (1/9, 1/13, 0), ×4, 23 cm⁻¹, 2.4 km/s, 14 ps, 1.7%; branch 2 at q = (0, 0, 1/7), ×2, 18 cm⁻¹, 2.2 km/s, 24 ps, 1.6%; branch 1 at q = (1/9, 1/13, 0), ×4, 20 cm⁻¹, 2.3 km/s, 14 ps, 1.5%; branch 3 at q = (1/9, 0, −1/7), ×2, 26 cm⁻¹, 3.7 km/s, 8.5 ps, 1.5%. The modes nearest Γ also stand for the longer waves that the mesh misses, so their shares, and those of the lowest frequencies, depend on the mesh. The four-phonon rates are sampled at random, so the lifetime and share of a mode that is scattered mostly that way can be far off.", "It would be 26% higher without four-phonon scattering, the same with one isotope of each element, and the same by relaxation times, which treat every collision as resisting the flow. Tunnelling between modes gives 38% of it, or 0.59 W/(m K), which is left out of the shares of the heat above. Our own correction for the longest sound waves, which phono3py's mesh samples poorly, gives 7% of the conductivity. In grains of 100 nm, whose walls scatter every phonon, it is 1.44 W/(m K), or 93% as much. Of the heat in those grains, tunnelling aside, half is carried below 88 cm⁻¹ and nine tenths below 608, and the lowest three branches carry 41%. With the bulk crystal's tunnelling, the conductivity within such a grain is 1.28 W/(m K) along a, 2.11 along b and 0.97 along c. Tunnelling isn't calculated again for the mean values without four-phonon scattering, with one isotope of each element and in grains, but is held at 0.59 W/(m K).", "By the fitted force constants, the lowest optical mode at Γ is 45 cm⁻¹, moving the atoms mostly along a, with 94% of its kinetic energy on Pb; and the lowest mode of the waves that double the cell, at q = (0, 0, 1/2), is 27 cm⁻¹, moving the atoms mostly along a, with 80% of its kinetic energy on Pb and 12% on O. Under 40 cm⁻¹ the fit can be off by tens of cm⁻¹, and can hide a weak instability.", "At 600 K its phonons are strongly damped. Heat then also shifts their frequencies, which is left out, and can change the value by a third or more.", "A separate calculation of its harmonic spectrum, by frozen waves, found no imaginary mode at its own wavevectors.", "The remaining notes are on the crystal's structure and ground state.", "The crystal lies 19 meV per atom above another structure of this formula, a measured one (COD 2107521) in space group P4mm."]}, "run_times": {"this_property": ["Drawing of randomly displaced supercells: 1 s on 4 vCPUs (Intel Xeon).", "r²SCAN single point, 110 runs: from 15 s (30 atoms, 2×2×2 k-mesh) to 38 s (40 atoms, 2×2×2 k-mesh) on 4 vCPUs (AMD EPYC), summing to 41 min.", "r²SCAN single point, 36 runs (50 atoms): from 10 s (2×2×2 k-mesh) to 29 s (8 k-points) on 16 vCPUs, summing to 8.2 min.", "r²SCAN DFPT permittivity and Born charges with their ground state (10 atoms, 60 k-points, further k-points of its own for the field's response): 9 s on 16 vCPUs (AMD EPYC).", "phono3py and FourPhonon, phonon Boltzmann transport with three-phonon scattering and randomly sampled four-phonon processes, after a fit of force constants to given forces (10 atoms, 819 three-phonon q-points): 4.7 min on 16 vCPUs (AMD EPYC).", "Together these used 6.2 vCPU-hours."]}}